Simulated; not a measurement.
{"step": "CCHCHCHCC* → CCHCHCHC* + C*", "face": "Rh(111)", "about": "Part of a network of reactions for the thermal atomic layer deposition of Rh on itself. The slab was cut from the crystal at rev-vdW-DF2's lattice (a = 3.811 Å), and is 6.6 Å thick, with its lowest 50% of atoms held. In rev-vdW-DF2's tests of this slab with Cl, CO and an adatom, a finer k-mesh than the energies' moved an energy of adsorption by up to 0.01 eV (0.6%), a wider cell (where the site was the same) by 0.04 eV (2.1%), and more held layers by 0.06 eV (3.0%), where the percentages are of those energies' mean size. The clean slab has no moment in rev-vdW-DF2, but r²SCAN+rVV10 has a magnetic state that is 3 meV an atom lower, which isn't used.", "method": "Plane-wave PAW DFT in our DFT code. rev-vdW-DF2 made the structures and vibrations, from starts that learned potentials proposed, and r²SCAN+rVV10, optB88-vdW and RPBE are single points on those structures. optB88-vdW is close kin to rev-vdW-DF2, so their agreement shows little, and RPBE has no dispersion, so it binds large fragments too weakly. A star marks what is adsorbed. Each fragment is alone in its cell on a clean face, where a film that grows is crowded and rough. Energies are electronic, with no zero-point energy unless they say so. The slab is Rh64, with its lowest 32 atoms held, in a cell of 1.01 nm² by 25 Å, with a dipole correction. Its k-mesh is 2×2 shifted for structures and 3×3 shifted for energies, which are extrapolated from a Gaussian smearing of 0.2 eV. Each energy had a search for lower electronic states. rev-vdW-DF2's also tested for a magnet, and the other methods have spin only where it found one. Wavenumbers are with the slab held still, so by the reduced mass the stretch of a bond to one of its atoms is too low, by up to about half where that atom is much the lighter. Reactants and products are each at their lowest found, and apart, from runs that aren't among those timed here. Atoms count as bonded within 1.22 times the sum of their covalent radii plus 0.1 Å, and hollows of different stacking aren't told apart.", "search": "The learned potential PET-MAD began 18 scans and 40 guesses with the bonds half made, and refined the lowest, which it also tried at 24 other places. Another learned potential climbed from 32 copies of the lowest tops. DFT tried 4 of the lowest paths, and a lower one may exist. Moves between sites and conformers are taken to be faster than the step. One calculator jumped between all these structures, which is the likely cause of any warning on its trajectory's energy.", "known_errors": ["Against 15 barriers of small molecules on Ru, Rh, Ir and NiAl, derived from measurements (three are those of functionals that match molecular beams, one of them RPBE), the mean absolute error was 0.41 eV (46% of the mean size) in rev-vdW-DF2, 0.50 (55%) in r²SCAN+rVV10, 0.35 (39%) in optB88-vdW and 0.16 (18%) in RPBE. On average rev-vdW-DF2 put the 7 from the gas 0.56 eV (77%) too low, the 5 splittings on the surface 0.29 eV (31%) too low and the 3 recombinations 0.28 eV (22%) too high. In rev-vdW-DF2, 29 differences between them of over 0.2 eV (0.87 on average) were 58% off, and 86% had the right sign. So rev-vdW-DF2 missed our pass mark (0.2 eV and 25%, with differences under 50% off and 85% right in sign). RPBE met it. Trends between faces are barely tested. No measured case had a halogen, a precursor or a large ligand, or was on Mo or a silicide.", "A random 162 steps were searched again on PET-MAD alone, about three times as hard and from another seed. In rev-vdW-DF2 its top was over 0.1 eV lower (about 14% of a typical barrier) in 24, and that much higher in 11. Only 10 of the lower ones were converged saddles that lead to the products, and those were at most 0.5 eV lower.", "As a test of the program alone, VASP made r²SCAN+rVV10 single points on the same structures for 1099 steps of smaller fragments without spin. Its barriers differed from our DFT code's by a mean 0.004 eV (0.6% of their mean size), and by at most 0.03."], "outcome": "The top is a saddle that was converged on DFT's forces, with a negative curvature along its mode. DFT relaxations from its two sides gave the structures before and after it. Those could stop at 0.05 eV/Å, so either may be a shelf and no true minimum.", "top_above_the_reactants_eV": {"rev-vdW-DF2": 0.83, "r²SCAN+rVV10": 0.8, "optB88-vdW": 0.92, "RPBE": 0.98, "range": "0.18 eV, 20% of their mean size (0.12 eV without RPBE)"}, "reaction_energy_eV": {"rev-vdW-DF2": -0.44, "r²SCAN+rVV10": -0.67, "optB88-vdW": -0.29, "RPBE": -0.06, "range": "0.61 eV, 167% of their mean size (0.38 eV without RPBE)", "signs": "agree"}, "rates": {"about": "By transition-state theory, at kT/h over the highest in free energy of the top and the two sides, with no tunnelling, diffusion or count of equivalent paths. Where two fragments meet, a constant is per site, and is to be multiplied by both coverages. The adsorbate's atoms vibrate harmonically on a rigid slab, with imaginary modes and those under 50 cm⁻¹ raised to that, which understates the entropy of what is loosely bound.", "°C": [200, 300, 400], "forward": {"rev-vdW-DF2_zero_point_change_to_the_top_eV": -0.08, "rev-vdW-DF2_prefactor_over_the_top_at_300_°C_per_s": "5.1e+12", "log10_rate_constant_per_s": {"rev-vdW-DF2": [4.7, 6.1, 7.1], "r²SCAN+rVV10": [4.9, 6.3, 7.3], "optB88-vdW": [3.7, 5.3, 6.4], "RPBE": [3.0, 4.7, 6.0], "range": [1.9, 1.6, 1.3], "range_without_RPBE": [1.2, 1.0, 0.9]}}, "backward": {"rev-vdW-DF2_zero_point_change_to_the_top_eV": -0.03, "rev-vdW-DF2_prefactor_over_the_top_at_300_°C_per_s": "8.1e+12", "log10_rate_constant_per_s": {"rev-vdW-DF2": [-0.3, 2.0, 3.7], "r²SCAN+rVV10": [-2.5, 0.2, 2.1], "optB88-vdW": [0.3, 2.5, 4.1], "RPBE": [2.0, 4.0, 5.3], "range": [4.5, 3.8, 3.2], "range_without_RPBE": [2.8, 2.3, 2.0]}}}, "in_rev-vdW-DF2": {"apart": {"CCHCHCHCC*": "C to 3 Rh (×2); C to 1 Rh", "C*": "C to 3 Rh", "CCHCHCHC*": "C to 3 Rh (×2); C to 1 Rh (×2)"}, "along_the_path": {"before": {"eV_against_the_top_on_the_structures_mesh": -0.66, "parting_C1–C2_Å": 1.43, "bonded": "C to 3 Rh (×3)"}, "top": {"eV_against_the_top_on_the_structures_mesh": 0.0, "parting_C1–C2_Å": 1.97, "bonded": "C to 3 Rh (×2); C to 2 Rh"}, "after": {"eV_against_the_top_on_the_structures_mesh": -1.03, "parting_C1–C2_Å": 2.97, "bonded": "C to 3 Rh (×3)"}}, "at_the_top": {"bonds_to_the_slab_Å": {"C1–Rh(s)": [1.9, 1.92, 1.96], "C2–Rh(s)": [1.96, 2.03], "C9–Rh(s)": [1.99, 2.0, 2.03]}, "own_bonds_Å": {"C2–C3": 1.39, "C3–H4": 1.09, "C3–C5": 1.41, "C5–H6": 1.09, "C5–C7": 1.4, "C7–H8": 1.09, "C7–C9": 1.41}, "bader_charge_e": -0.78, "bader_charges_e": {"C1": -0.38, "C2": -0.24, "C3": 0.02, "H4": 0.06, "C5": 0.01, "H6": 0.04, "C7": -0.01, "H8": 0.06, "C9": -0.33}, "work_function_eV": {"clean": 5.43, "with_it": 4.81}, "d_band_centre_of_the_bonded_atoms_when_clean_eV": -1.77, "largest_move_of_a_slab_atom_Å": 0.14, "wavenumbers_cm-1": "326i 94 194 210 331 361 392 447 459 503 527 551 584 685 802 813 928 997 1145 1171 1222 1312 1426 1467 3047 3060 3079", "structure_Å": "C1 0.00 0.00 1.12; C2 1.30 1.42 1.55; C3 1.47 1.65 2.91; H4 0.63 1.47 3.58; C5 2.67 2.14 3.45; H6 2.69 2.31 4.53; C7 3.83 2.47 2.73; H8 4.69 2.86 3.28; C9 3.95 2.35 1.33; Rh(s) -1.45 -0.75 0.12; Rh(s) -0.10 1.68 0.11; Rh(s) 1.36 -0.82 0.07; Rh(s) 2.60 1.58 0.09; Rh(s) 5.32 1.58 0.11; Rh(s) 3.96 3.96 0.09"}}, "run_times": ["a search for a fragment's poses with the learned potential PET-MAD (73 atoms): 466 s on 16 vCPUs (AMD EPYC).", "a search for a step's saddles with the learned potential PET-MAD (73 atoms): 1,357 s on 16 vCPUs (Intel Xeon).", "rev-vdW-DF2 search for a saddle and its ends in our DFT code, with the learned potential PET-MAD choosing the steps, 2 runs (73 atoms): 264 to 585 s each on 16 vCPUs (AMD EPYC).", "rev-vdW-DF2 relaxation of a slab in our DFT code (64 atoms): 27 s on 16 vCPUs (AMD EPYC).", "rev-vdW-DF2 single point on a slab in our DFT code, with a search for lower electronic states, 3 runs (64 to 73 atoms): 18 to 247 s each on 16 vCPUs (AMD EPYC).", "r²SCAN+rVV10 single point on a slab in our DFT code, with a search for lower electronic states, 2 runs (64 to 73 atoms): 101 to 147 s each on 16 vCPUs (AMD EPYC).", "optB88-vdW single point on a slab in our DFT code, with a search for lower electronic states, 2 runs (64 to 73 atoms): 40 to 165 s each on 16 vCPUs (AMD EPYC, Intel Xeon).", "RPBE single point on a slab in our DFT code, with a search for lower electronic states, 2 runs (64 to 73 atoms): 29 to 122 s each on 16 vCPUs (AMD EPYC, Intel Xeon).", "searches for saddles and their ends with a learned potential, and not DFT (73 atoms): 17 s on one shared H100.", "rev-vdW-DF2 force constants of an adsorbate by finite differences in our DFT code, 2 runs (73 atoms): 409 to 423 s each on 16 vCPUs (AMD EPYC)."]}